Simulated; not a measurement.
{"formula": "InGaP2", "space_group": "R3m", "property": "point defect", "of": {"defect": "Ga on In's site"}, "method": {"name": "DD-RSH-CAM supercell at one k-point, with the atoms held where r²SCAN left them after a search in PBEsol, and corrected for its size", "program": "VASP 6.6.1, with our DFT code for the band gap and the permittivities, and pydefect 0.10.1 for the correction", "known_error": "This sort of defect wasn't checked systematically, but donors' levels deeper than 0.1 eV were 0.4 eV from measured ones on average, and anion vacancies' 0.2 eV."}, "notes": ["Charges from +2 to −2 were calculated, in a supercell of 48 atoms whose images lie 10.6 Å apart. There, at one mean-value k-point, away from Γ, VASP relaxed 16 defect structures with PBEsol, and then, with r²SCAN, the best at each charge that the defect held. A relaxation stops, often at its first step in the second functional, once it is predicted to gain under 4 meV more in the first or 8 meV in the second, and that gain is counted. One that runs out of steps may have up to 50 meV left. The size correction (after Kumagai and Oba) uses a static permittivity of 12.2 to 12.4 by axis.", "An electron that might trap itself beside it wasn't sought. Only the nearest neighbours are listed, so longer bonds may be left out."], "caution": "The crystal's structure or ground state is in some doubt; see the notes after the results.", "values": {"host_band_gap_eV": 1.56, "stable_charges": [0], "transition_levels": []}, "structure": {"cell": {"a": 4.014, "c": 19.761}, "sites": [["In", "3a", 0, 0, 0], ["Ga", "3a", 0, 0, 0.4997], ["P", "3a", 0, 0, 0.1293], ["P", "3a", 0, 0, 0.6187]], "relaxed_in": "r²SCAN", "starting_structure": "a calculated one from the Materials Project"}, "ground_state": {"method": "r²SCAN", "program": "our DFT code", "energy_above_hull_meV_per_atom": 42, "magnetic_order": "none"}, "notes_on_the_results": {"notes": ["VASP then ran DD-RSH-CAM on one of the defect's structures and on the perfect cell, with the atoms held. Those are the states that were stable in r²SCAN or might become so, and the hybrid hasn't tested any other charge. The valence-band top is the perfect cell's highest level, moved by r²SCAN's step from its k-point to the true top, and the gap of 1.6 eV is DD-RSH-CAM's by our DFT code. DD-RSH-CAM's share of exact exchange falls from 100% at short range to 10% at long range, which is the inverse of the crystal's electronic permittivity, and is half way between at 0.4 Å.", "The defect is neutral at every Fermi level, with no level found in the gap. No positive state was found to be stable in the gap. No negative state was found to be stable in the gap.", "Counting from the valence-band top, the study from r²SCAN's energies, in HSE06's gap of 1.5 eV, has no level in the gap.", "At a charge of 0, it has 4 P at 2.35 to 2.41 Å, where In had 4 P at 2.50 to 2.55 Å.", "The remaining notes are on the crystal's structure and ground state.", "Another structure of this formula, one from Alexandria in space group I-42d, lies 30 meV per atom below the crystal.", "At its size, the gap in r²SCAN is typically 20 to 40% too narrow, by our tests, and can be under half the real one."]}, "run_times": {"this_property": ["Our DFT code, r²SCAN DFPT permittivity and Born charges with their ground state (4 atoms, 256 k-points, 864-point k-mesh for the density and further k-points of its own for the field's response): 76 s on 4 vCPUs (Intel Xeon 6975P-C).", "Our DFT code, RPA@r²SCAN dielectric matrix at one q-point with its ground state (4 atoms, 4 k-points, 825 empty bands, 150 eV screening cutoff): 4 s on 4 vCPUs (AMD EPYC).", "Our DFT code, DD-RSH-CAM single point (4 atoms, 196 k-points): 13 s on 16 vCPUs (AMD EPYC).", "Our DFT code, DD-RSH-CAM's screened stand-in single point with band energies (4 atoms, 196 k-points, bands at 1 k-point): 40 s on 16 vCPUs (Intel Xeon).", "Our DFT code, r²SCAN single point (4 atoms, 108 k-points): 6 s on 4 vCPUs (AMD EPYC).", "Our DFT code, HSE06 single point with band energies (4 atoms, 196 k-points, bands at 1 k-point): 26 s on 16 vCPUs (AMD EPYC).", "Our DFT code, r²SCAN single point with band energies (4 atoms, 196 k-points, bands at 4 k-points): 5 s on 4 vCPUs (AMD EPYC).", "Our DFT code, r²SCAN DFPT Γ-point phonons, permittivity and Born charges with their ground state (4 atoms, 256 k-points, 864-point k-mesh for the density and further k-points of its own for the field's response): 25 s on 16 vCPUs (AMD EPYC).", "pydefect, finite-size charge corrections, 14 runs: 2 to 3 s each on 4 vCPUs, summing to 37 s.", "Its runs, timed or not, include those on the perfect crystal, and the semilocal search for the defect's structures."]}}